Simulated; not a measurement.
{"formula": "ZrZn2", "space_group": "Fd-3m", "property": "magnetic ground state among collinear orders", "method": {"name": "r²SCAN", "program": "our DFT code", "known_error": "On metals with no moment on V to Ni or in an f shell in our tests, it told rightly whether a magnet has a net moment or is an antiferromagnet in 4 of 7, gave moments to 7 of 18 that have no magnetic order, and made weak magnets' moments several times too large."}, "notes": ["The moments are spins alone, and a site's is that within a sphere whose radius is about 0.4 of its atom's shortest bond.", "The polarisation is averaged over about 0.1 eV.", "r²SCAN can give a metal moments that are too large, or that the real one lacks, and can choose the wrong order."], "caution": "Some of these results are doubtful; see the notes after them.", "values": {"magnetic_order": "ferromagnetic", "kind_of_order_is_decided_in_this_method": true, "net_moment_μB_per_formula_unit": 1.1, "magnetisation_T": 0.26, "site_moments_μB": {"Zr": 0.7}, "spin_polarisation_at_fermi_level_percent": 12, "list_of_orders": [{"order": "parallel spins", "energy_meV_per_magnetic_atom": 0}, {"order": "spins opposed in 1/4 of the Zr–Zr pairs at 3.18 Å and 7/12 at 6.10 Å (0.6 μB on Zr)", "energy_meV_per_magnetic_atom": 54}, {"order": "spins opposed in 1/4 of the Zr–Zr pairs at 3.18 Å and 3/4 at 6.10 Å", "energy_meV_per_magnetic_atom": 57}, {"order": "spins opposed in half of the Zr–Zr pairs at 3.18 Å and half at 6.10 Å (0.4 μB on Zr)", "energy_meV_per_magnetic_atom": 82}]}, "measured": ["The measured magnetic order is ferromagnetic, by magnetisation measurements, at low temperature (quoted by Sutherland et al., arXiv:1110.5240, 2011).", "The measured net moment is about 0.17 μB per formula unit, at 1.8 K, by magnetisation measurements (quoted by Yelland et al., arXiv:cond-mat/0510384, 2005).", "A real order can be non-collinear, or repeat over a longer distance than any of the few arrangements that are calculated.", "A measured moment includes the orbital part, which a calculation without spin–orbit coupling leaves out.", "Measured: saturation magnetisation 0.04 T.", "Measured: saturation moment per atom 0.04 μB (0 K, sample A).", "Measured: saturation moment per atom 0.04 μB (magnetization measurement)."], "structure": {"origin_choice": 2, "cell": {"a": 7.354}, "sites": [["Zr", "8a", 0.125, 0.125, 0.125], ["Zn", "16d", 0.5, 0.5, 0.5]], "relaxed_in": "r²SCAN", "starting_structure": "a measured one from the Crystallography Open Database"}, "ground_state": {"method": "r²SCAN", "program": "our DFT code", "energy_above_hull_meV_per_atom": 0}, "notes_on_the_results": {"notes": ["By their coarse meshes of k-points, the list's energies can be several meV off.", "Only estimates put some other structures of this formula higher, so one may still be lower. They rest partly on stored DFT results in our DFT code's r²SCAN and VASP's r²SCAN, shifted by a fit to the scale of our DFT code's r²SCAN, and partly on a structure that a learned potential relaxed, and DFT didn't.", "This is the lowest state found from seven collinear starts. The list's distances and energies, per Zr, are from rougher runs with fewer k-points, on the structure relaxed from parallel spins. With the two compared states relaxed and with the full k-points, the best other state lies 51 meV per Zr higher. The list leaves out further states, from +111 up."]}}